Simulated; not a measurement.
{"series": "On chlorides, heavier halides and chlorinated surfaces, a metal atom takes as many hfac as its valence", "what_changes": "the surface", "about": "These values are gathered from the members' own records, and the series may have further members that aren't given here. A pair of members is compared in the methods that have both. The methods disagree on it if two put it in opposite orders, each by more than any stated margin, and it's otherwise too close to tell if one is within that margin. Signs are counted likewise. A percentage is null where the mean size is within the margin. Agreement between methods doesn't show that they're right.", "quantities": [{"quantity": "the energy to take up the last ligand from its acid, in eV"}, {"quantity": "the energy for the atom to leave with its ligands, in eV"}, {"quantity": "the energy of the whole removal from this site, in eV"}, {"quantity": "the energy of the whole removal from the bulk crystal, in eV", "methods_and_checks": ["A model of a step in thermal atomic layer etching. Materials and reagents are varied systematically, so this pair needn't be a known or workable etch. Each value is the energy of its equation's right side less the left, so a large positive one is a very unfavourable step. What isn't in square brackets is a gas. Each gas is the one written molecule, though some would condense or form dimers, as those of Al and Ga do strongly. Plane-wave PAW DFT, with no zero-point terms. Learned potentials proposed the structures, r²SCAN+rVV10 converged them, and any other method is a single point on those. RPBE has no dispersion term, so can put a state that dispersion binds, as it does a large adsorbed molecule, far too high. This sort missed our check against the temperatures at which chlorosilanes and TiCl₄ begin to etch fluoride powders, which tests only an order. Over 17 cases, the energy of an atom's whole removal from one flat face in r²SCAN+rVV10 put 28 of 38 like pairs (74%) in the measured order, where the mark was 75% and chance gives 50%. Those cases rest on seven slabs, and no other ligand or sort of surface was tested. With two or more ligands on the atom, one search alone can miss a far lower form. "], "members": [{"member": "AgCl(100)", "note": "[Ag's share of the crystal] + Hhfac → Ag(hfac) + HCl. It doesn't depend on the face. Its own record lists a doubt.", "r²SCAN+rVV10": 2.82, "HSE06-D3(BJ)": 2.82, "rev-vdW-DF2": 2.45, "RPBE": 1.53, "ωB97M-V": 2.64}, {"member": "CoCl₂(10-14)", "note": "[Co's share of the crystal] + 2 Hhfac → Co(hfac)₂ + 2 HCl. In r²SCAN+rVV10 another spin of Co(hfac)₂ lies within 0.3 eV, which the other methods didn't calculate and may prefer. It doesn't depend on the face. Its own record lists a doubt.", "r²SCAN+rVV10": 1.45, "HSE06-D3(BJ)": 1.66, "rev-vdW-DF2": 1.28, "RPBE": 0.47, "ωB97M-V": 1.64}, {"member": "CoCl₂(10-14) with one added CoCl₂ unit", "note": "[Co's share of the crystal] + 2 Hhfac → Co(hfac)₂ + 2 HCl. In r²SCAN+rVV10 another spin of Co(hfac)₂ lies within 0.3 eV, which the other methods didn't calculate and may prefer. It doesn't depend on the face.", "r²SCAN+rVV10": 1.45, "HSE06-D3(BJ)": 1.66, "rev-vdW-DF2": 1.28, "RPBE": 0.47, "ωB97M-V": 1.64}, {"member": "CuBr(110)", "note": "[Cu's share of the crystal] + Hhfac → Cu(hfac) + HBr. It doesn't depend on the face. Its own record lists a doubt.", "r²SCAN+rVV10": 2.71, "HSE06-D3(BJ)": 2.97, "rev-vdW-DF2": 2.38, "RPBE": 1.72, "ωB97M-V": 2.65}, {"member": "CuCl(110)", "note": "[Cu's share of the crystal] + Hhfac → Cu(hfac) + HCl. It doesn't depend on the face. Its own record lists a doubt.", "r²SCAN+rVV10": 2.52, "HSE06-D3(BJ)": 2.66, "rev-vdW-DF2": 2.18, "RPBE": 1.49, "ωB97M-V": 2.39}, {"member": "CuCl₂(001)", "note": "[Cu's share of the crystal] + 2 Hhfac → Cu(hfac)₂ + 2 HCl. It doesn't depend on the face. Its own record lists a doubt.", "r²SCAN+rVV10": 1.31, "HSE06-D3(BJ)": 1.53, "rev-vdW-DF2": 1.25, "RPBE": 0.53}, {"member": "FeCl₂(10-14)", "note": "[Fe's share of the crystal] + 2 Hhfac → Fe(hfac)₂ + 2 HCl. It doesn't depend on the face. Its own record lists a doubt.", "r²SCAN+rVV10": 1.2, "HSE06-D3(BJ)": 1.65, "rev-vdW-DF2": 1.08, "RPBE": 0.28}, {"member": "LaCl₃(10-10)", "note": "[La's share of the crystal] + 3 Hhfac → La(hfac)₃ + 3 HCl. It doesn't depend on the face.", "r²SCAN+rVV10": 2.16, "HSE06-D3(BJ)": 2.38, "rev-vdW-DF2": 1.89, "RPBE": 0.67, "ωB97M-V": 2.21}, {"member": "MgCl₂(10-14)", "note": "[Mg's share of the crystal] + 2 Hhfac → Mg(hfac)₂ + 2 HCl. It doesn't depend on the face.", "r²SCAN+rVV10": 1.23, "HSE06-D3(BJ)": 1.4, "rev-vdW-DF2": 1.05, "RPBE": 0.38, "ωB97M-V": 1.24}, {"member": "MnCl₂(10-14)", "note": "[Mn's share of the crystal] + 2 Hhfac → Mn(hfac)₂ + 2 HCl. It doesn't depend on the face.", "r²SCAN+rVV10": 1.83, "HSE06-D3(BJ)": 2.03, "rev-vdW-DF2": 1.57, "RPBE": 0.82, "ωB97M-V": 1.92}, {"member": "NiCl₂(10-14)", "note": "[Ni's share of the crystal] + 2 Hhfac → Ni(hfac)₂ + 2 HCl. In r²SCAN+rVV10 another spin of Ni(hfac)₂ lies within 0.3 eV, which the other methods didn't calculate and may prefer. The Ni ion's spin changes, on which methods differ much. It doesn't depend on the face. Its own record lists a doubt.", "r²SCAN+rVV10": 1.68, "HSE06-D3(BJ)": 2.08, "rev-vdW-DF2": 0.96, "RPBE": 0.42, "ωB97M-V": 1.99}, {"member": "NiCl₂(10-14) with one added NiCl₂ unit", "note": "[Ni's share of the crystal] + 2 Hhfac → Ni(hfac)₂ + 2 HCl. In r²SCAN+rVV10 another spin of Ni(hfac)₂ lies within 0.3 eV, which the other methods didn't calculate and may prefer. The Ni ion's spin changes, on which methods differ much. It doesn't depend on the face. Its own record lists a doubt.", "r²SCAN+rVV10": 1.68, "HSE06-D3(BJ)": 2.08, "rev-vdW-DF2": 0.96, "RPBE": 0.42, "ωB97M-V": 1.99}, {"member": "α-PdCl₂(110)", "note": "[Pd's share of the crystal] + 2 Hhfac → Pd(hfac)₂ + 2 HCl. It doesn't depend on the face.", "r²SCAN+rVV10": 1.34, "HSE06-D3(BJ)": 1.7, "rev-vdW-DF2": 1.22, "RPBE": 0.51}], "agreement": {"margin": 0.03, "all methods but RPBE": {"on_each_member's_sign": {"agree": 13, "disagree": 0}, "on_each_pair's_order": {"agree": 52, "disagree": 18, "too_close_to_tell": 8}}, "all methods": {"on_each_member's_sign": {"agree": 13, "disagree": 0}, "on_each_pair's_order": {"agree": 51, "disagree": 22, "too_close_to_tell": 5}}, "HSE06-D3(BJ) against r²SCAN+rVV10": {"on_each_member's_sign": {"agree": 13, "disagree": 0}, "on_each_pair's_order": {"agree": 66, "disagree": 6, "too_close_to_tell": 6}, "mean_difference": 0.249, "mean_absolute_difference_as_percent_of_the_mean_size": 13.9, "mean_absolute_difference_in_changes_between_members_as_percent_of_their_mean_size": 21.7}, "rev-vdW-DF2 against r²SCAN+rVV10": {"on_each_member's_sign": {"agree": 13, "disagree": 0}, "on_each_pair's_order": {"agree": 60, "disagree": 12, "too_close_to_tell": 6}, "mean_difference": -0.295, "mean_absolute_difference_as_percent_of_the_mean_size": 16.4, "mean_absolute_difference_in_changes_between_members_as_percent_of_their_mean_size": 34.9}, "ωB97M-V against r²SCAN+rVV10": {"on_each_member's_sign": {"agree": 10, "disagree": 0}, "on_each_pair's_order": {"agree": 40, "disagree": 2, "too_close_to_tell": 3}, "mean_difference": 0.078, "mean_absolute_difference_as_percent_of_the_mean_size": 7.8, "mean_absolute_difference_in_changes_between_members_as_percent_of_their_mean_size": 31.0}, "RPBE against r²SCAN+rVV10": {"on_each_member's_sign": {"agree": 13, "disagree": 0}, "on_each_pair's_order": {"agree": 60, "disagree": 14, "too_close_to_tell": 4}, "mean_difference": -1.05, "mean_absolute_difference_as_percent_of_the_mean_size": 58.5, "mean_absolute_difference_in_changes_between_members_as_percent_of_their_mean_size": 36.8}}}]}